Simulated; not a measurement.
{"formula": "Sr(BrO3)2", "space_group": "Cc", "property": "dielectric response", "method": {"name": "r²SCAN perturbation theory, at 0 K", "program": "dft", "known_error": "In our tests against measurements, in r²SCAN, electronic permittivities of main-group and closed-shell compounds were typically 4% too high (65 crystals)."}, "notes": ["The indices and the reflectance, at normal incidence, hold well below the gap and above the vibrations, and the polarisability is by Clausius and Mossotti's relation. A single permittivity is a mean over directions, and the single index and the reflectance follow from the mean electronic permittivity. The principal indices are listed lowest first, and the birefringence is their spread.", "Tensors have x along a and y in the plane of a and b, and a Born tensor is that of the atom at its site's listed position, with a row for each direction of the field. An element's sites are numbered in the structure's order.", "The listed frequencies are harmonic, at Γ and transverse, with each degenerate set given once. Stability away from Γ wasn't calculated.", "The remaining notes are on the crystal's structure and ground state.", "The gap in r²SCAN is typically 20 to 30% too narrow, by our tests."], "caution": "Some of these results are doubtful; see the notes after them.", "values": {"static_permittivity": null, "electronic_permittivity": 2.89, "ionic_permittivity": null, "refractive_index": 1.7, "principal_refractive_indices": [1.68, 1.692, 1.726], "birefringence": 0.046, "reflectance_below_the_gap": 0.067, "electronic_polarisability_Å3_per_formula_unit": 13.2, "static_permittivity_tensor": null, "electronic_permittivity_tensor": [[2.83, 0, 0.02], [0, 2.86, 0], [0.02, 0, 2.98]], "born_charges_e": [{"site": "Sr", "mean": 2.8, "tensor": [[2.93, -0.22, 0], [0.07, 2.74, 0.28], [-0.04, -0.14, 2.72]]}, {"site": "Br1", "mean": 2.57, "tensor": [[2.19, 0.76, 0.32], [0.53, 2.71, -0.08], [0.4, -0.29, 2.81]]}, {"site": "Br2", "mean": 2.49, "tensor": [[2.5, 0.73, -0.17], [0.81, 2.14, 0.09], [-0.15, 0.18, 2.83]]}, {"site": "O1", "mean": -1.28, "tensor": [[-0.81, -0.23, -0.06], [0.03, -1.42, -0.27], [0.29, -0.77, -1.59]]}, {"site": "O2", "mean": -1.28, "tensor": [[-1.1, -0.35, 0.68], [-0.09, -0.99, 0.28], [0.34, 0.61, -1.75]]}, {"site": "O3", "mean": -1.32, "tensor": [[-1.55, 0.52, 0.12], [1.13, -1.53, -0.22], [-0.01, -0.03, -0.89]]}, {"site": "O4", "mean": -1.33, "tensor": [[-1.12, 0.05, -0.14], [0.33, -1.45, 0.24], [-0.54, 0.65, -1.42]]}, {"site": "O5", "mean": -1.33, "tensor": [[-2.02, -0.3, -0.09], [-0.98, -1.15, -0.13], [-0.03, -0.06, -0.83]]}, {"site": "O6", "mean": -1.32, "tensor": [[-1.04, 0.35, -0.67], [0.06, -1.04, 0.42], [-0.26, 0.48, -1.88]]}], "infrared_active_frequencies_cm-1": [8, 50, 64, 66, 75, 83, 90, 91, 99, 106, 114, 121, 125, 127, 132, 135, 137, 143, 148, 150, 161, 162, 171, 180, 181, 191, 217, 349, 352, 362, 364, 375, 380, 395, 397, 430, 443, 449, 452, 750, 763, 773, 789, 808, 809, 821, 824, 838, 842, 848, 850], "permittivity_that_each_adds": null, "other_optical_frequencies_cm-1": [], "highest_polar_longitudinal_frequency_cm-1": 874}, "structure": {"cell": {"a": 7.591, "b": 11.775, "c": 7.435, "beta": 120.22}, "sites": [["Sr", "4a", 0, 0.1243, 0], ["Br", "4a", 0.0321, 0.4371, 0.9703], ["Br", "4a", 0.0914, 0.1855, 0.5447], ["O", "4a", 0.0297, 0.0815, 0.3709], ["O", "4a", 0.148, 0.1139, 0.7583], ["O", "4a", 0.1669, 0.4684, 0.4272], ["O", "4a", 0.1986, 0.3335, 0.1037], ["O", "4a", 0.3176, 0.2255, 0.5869], ["O", "4a", 0.3896, 0.1243, 0.2404]], "relaxed_in": "r²SCAN", "starting_structure": "a calculated one from the Materials Project"}, "ground_state": {"method": "r²SCAN", "program": "dft", "energy_above_hull_meV_per_atom": 98, "magnetic_order": "none"}, "notes_on_the_results": {"notes": ["The static permittivity is too unsure to count as a result. A polar vibration, at 8 cm⁻¹, is too near zero to tell whether the crystal would distort, since for such a vibration a real frequency under 23 cm⁻¹ can't be told from an imaginary one. As calculated, the static permittivity would be 102 along b, and from 5.75 to 7.85 in the plane of a and c, with a mean of 38.6. The polar vibrations' mean frequency, weighted by what each adds and taken over inverse squares, is only roughly 8 cm⁻¹.", "The lowest optical vibration's kinetic energy is 38% O, 36% Sr and 26% Br, and the highest one's 87% O and 13% Br.", "The stiffness against its softest strain is too small, or too uncertain, to tell whether the structure is mechanically stable."]}, "run_times": {"this_property": ["r²SCAN DFPT Γ-point phonons, permittivity and Born charges with their ground state (18 atoms, 36 k-points, further k-points of its own for the field's response): 44 s on 16 vCPUs (AMD EPYC)."]}}